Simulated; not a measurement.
{"material": "amorphous Al₇₀Si₃₀ oxynitride with 50% N", "nominal_atomic_percent": {"Al": 30.17, "N": 28.45, "O": 28.45, "Si": 12.93}, "how_its_cells_were_made": "The learned potential PET-MAD-S 1.6 cooled 6 melts of about 101 atoms (starting temperature 3600 to 4100 K) at 80 to 91 K/ps, with its pressure corrected to DFT's, to 45% of their starting temperature, and then to 300 K in a few ps. VASP, in r²SCAN+rVV10 without spin, then relaxed each glass's atoms and volume at 0 K. Springs kept the hot anions from pairing. So fast a quench leaves more disorder than a real glass has, and the composition may really crystallise or unmix.", "cell": "Number 5 of 6. One cell's values scatter about the glass's.", "atoms_in_the_cell": {"Al": 31, "N": 29, "O": 29, "Si": 13}, "structure": {"method": "A learned potential's quench, last relaxed in r²SCAN+rVV10 by our DFT code.", "cubic_cell_side_angstrom": 10.462, "positions_angstrom": {"Al": [[9.01, 9.91, 1.32], [2.21, 4.78, 0.35], [0.37, 0.01, 9.41], [9.11, 1.26, 7.33], [8.42, 3.68, 4.19], [7.95, 7.25, 10.26], [9.88, 7.6, 6.8], [4.62, 6.29, 7.2], [5.54, 5.53, 10.21], [2.73, 9.72, 0.65], [6.87, 6.45, 2.72], [4.31, 4.56, 2.55], [4.5, 3.07, 10.02], [6.15, 9.92, 3.28], [1.73, 2.91, 8.41], [10.32, 5.6, 8.91], [7.19, 8.07, 5.45], [3.76, 8.7, 6.64], [0.79, 2.1, 0.81], [7.64, 10.09, 9.08], [7.28, 6.49, 7.61], [0.03, 6.95, 1.21], [8.64, 0.43, 4.35], [9.39, 6.36, 3.87], [1.91, 3.55, 3.17], [4.89, 3.0, 7.42], [3.65, 1.52, 2.22], [0.65, 10.12, 6.27], [8.14, 1.89, 1.76], [2.18, 6.76, 2.67], [5.19, 8.19, 9.01]], "N": [[3.49, 2.7, 8.58], [1.75, 9.77, 4.09], [1.39, 3.62, 1.47], [6.72, 1.05, 9.74], [8.58, 5.03, 2.86], [9.92, 10.04, 3.05], [5.79, 6.4, 8.61], [7.91, 3.28, 0.62], [4.63, 9.7, 0.46], [6.0, 3.64, 9.04], [4.11, 4.57, 0.65], [3.22, 8.34, 2.32], [3.52, 7.63, 8.26], [9.77, 1.07, 5.62], [0.39, 7.28, 3.07], [2.72, 5.26, 3.63], [5.62, 5.36, 3.48], [10.2, 8.76, 5.48], [7.11, 0.22, 1.81], [0.54, 7.22, 8.18], [5.39, 9.32, 7.36], [1.29, 1.97, 3.93], [7.08, 5.99, 0.87], [1.63, 9.22, 9.82], [10.11, 3.76, 4.93], [6.25, 6.53, 5.99], [2.03, 0.7, 1.64], [7.0, 9.98, 4.93], [4.48, 4.53, 6.11]], "O": [[3.43, 6.87, 5.83], [1.71, 4.95, 6.14], [2.09, 9.33, 7.03], [9.12, 8.06, 0.97], [1.36, 4.53, 9.26], [8.54, 6.3, 8.87], [8.15, 7.91, 6.95], [9.18, 10.1, 9.99], [3.7, 2.98, 3.11], [7.16, 4.04, 5.32], [9.81, 6.2, 5.59], [4.76, 7.15, 0.32], [4.24, 9.04, 4.95], [6.94, 8.6, 9.7], [1.72, 6.42, 0.97], [9.94, 4.56, 7.56], [7.94, 7.4, 3.91], [9.75, 1.29, 1.32], [8.2, 2.04, 3.53], [7.72, 0.14, 7.38], [5.62, 1.6, 6.54], [1.19, 2.36, 6.78], [5.93, 8.25, 2.53], [9.73, 5.53, 0.41], [0.9, 1.72, 9.57], [4.82, 1.8, 0.92], [4.41, 0.16, 3.13], [10.32, 0.03, 7.78], [8.56, 2.45, 8.46]], "Si": [[1.92, 8.19, 8.43], [0.09, 4.83, 6.13], [5.84, 0.49, 0.56], [3.36, 9.4, 3.71], [5.92, 5.08, 5.14], [4.72, 8.26, 1.42], [6.23, 0.1, 6.58], [7.32, 2.67, 9.5], [0.42, 2.31, 5.34], [1.04, 0.55, 3.08], [3.07, 5.36, 5.35], [8.35, 4.83, 1.16], [0.29, 8.77, 3.95]]}}, "density": {"method": "The volume that VASP's r²SCAN+rVV10 gave after the learned potential's quench.", "known_error": "It was 4% from the measured density (root mean square) in 45 oxide glasses and dense films.", "g_per_cm3": 3.0}, "thermal_conductivity": {"method": "Calculated by the harmonic theory of Allen and Feldman, in r²SCAN+rVV10 without spin, by our plane-wave PAW DFT code. That relaxed the cell's atoms again at its volume, to 0.003 eV/Å, and found its force constants by perturbation theory, at 500 eV and Γ. They were interpolated to 4×4×4 wavevectors, with the long-ranged forces of the Born charges. A mode's diffusivity sums its couplings to the others by the heat flux, and we gave that sum's delta function a Gaussian's standard deviation of 1.6 meV, which is four spacings of the lower half of the modes. The modes have Bose–Einstein statistics, and the structure is frozen at every temperature. Anharmonicity, the long free paths of sound waves, any electrons' heat and a film's interfaces are left out.", "known_error": "It usually reads low, and it failed its check on films. For about 55 bulk oxide glasses at room temperature, it gave a median 0.8 of the measured value, and 0.65 to 1.1 for eight in ten. About a quarter of those were measured as diffusivities, which we multiplied by our own heat capacities. For 19 oxide and nitride films the median was 0.8 too, but that range was 0.5 to 1.6, and it predicted the changes between one laboratory's films no better than assuming none. In–Zn and In–Ga–Zn oxides read 0.45 to 0.75, and no oxide of Hf or Zr could be checked. Other temperatures are nearly unchecked, and the cold values can be much lower still, as Si₃N₄'s was at 100 K.", "cautions": ["Some of these results are doubtful; see the notes after them."], "at_300_k_w_per_m_k": 1.41, "along_x_y_and_z_at_300_k_w_per_m_k": [1.39, 1.43, 1.4], "by_temperature_w_per_m_k": {"100 K": 0.541, "150 K": 0.859, "200 K": 1.1, "250 K": 1.28, "300 K": 1.41, "400 K": 1.58, "500 K": 1.67, "600 K": 1.74}, "notes_on_the_results": {"cautions": ["In this cell, halving or doubling the Gaussian changes the value at 100 K by 13%."]}}, "dielectric_response": {"method": "Perturbation theory in r²SCAN+rVV10 by our DFT code, on a shifted 2×2×2 mesh, with the ions' part from the harmonic modes at Γ. One soft mode can dominate that part in a cell.", "known_error": "These weren't themselves checked against measurements. In 356 oxide cells both constants were a median 2% above those of a method in VASP, whose static constant erred by about 25% against measured oxides. That one was 1.6 to 1.8 times too high for five of nine films with much La or Zr, and only 0.4 to 0.6 of the four highest measured constants, those of Nb₂O₅, SrTa₂O₆, LaLuO₃ and a bismuth borate.", "electronic_dielectric_constant": 3.46, "static_dielectric_constant": 8.61, "mean_born_charges_e": {"Al": 2.74, "N": -2.32, "O": -1.99, "Si": 3.07}}, "run_times": ["r²SCAN+rVV10 relaxation, perturbation theory with a field and Allen–Feldman sums in our DFT code (102 atoms): 411 s on 16 vCPUs (AMD EPYC)."]}